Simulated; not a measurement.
{"formula": "Rb2Mo(IO3)6", "space_group": "R-3", "property": "magnetocrystalline anisotropy and orbital moments", "method": {"name": "r²SCAN with spin–orbit coupling, in the projected form, by second variation, and then self-consistently", "program": "dft", "known_error": "Our tests hardly cover such a crystal, and so don't give its error. r²SCAN has no unique form for spins that can tilt. On 60 random magnets with small cells, in the DFT code but with older PAW data and coarser k-meshes, the spin–orbit part in its multicollinear form, which we trust less, differed from the projected form's by a median of 21%, and had the other sign for 6."}, "notes": ["In the calculated order, spins are opposed in all of the Mo–Mo pairs at 7.67 Å and in none at 10.15 Å. The real crystal's pattern can be another.", "With 4d and 5d ions we have set three insulators against measurements, whose sizes are uncertain by a factor of two or three. For SrRu₂O₆ and NaOsO₃ r²SCAN gave the measured easy axis, but a smaller size, by up to about five times, or fifteen with canting left out. For (NH₄)₂ReF₆, with rubidium standing in for its ammonium, it gave about twice the size that a powder's susceptibility suggests, and the other sign.", "The anisotropy is for 0 K, and includes the dipolar energy. We haven't tested the orbital moments against measurements.", "The remaining notes are on the crystal's structure and ground state.", "r²SCAN can choose the wrong magnetic order, or give one to a crystal that really has none."], "caution": "Some of these results are doubtful; see the notes after them.", "structure": {"cell": {"a": 11.508, "c": 11.505}, "sites": [["Rb", "6c", 0, 0, 0.3329], ["Mo", "3a", 0, 0, 0], ["I", "18f", 0.0182, 0.4063, 0.7772], ["O", "18f", 0.0467, 0.5739, 0.3599], ["O", "18f", 0.0663, 0.5413, 0.122], ["O", "18f", 0.074, 0.1612, 0.1048]], "relaxed_in": "r²SCAN", "starting_structure": "a measured one from the Crystallography Open Database"}, "values": {"anisotropy_constant_MJ_per_m3": -0.62, "anisotropy_energy_meV_per_magnetic_atom": -1.7, "easy_plane_at_right_angles_to": "c", "direction_is_clear_of_the_known_error": null, "orbital_moments_μB": {"spins along c": {"Mo": -0.066}, "spins along a": {"Mo": -0.11}}}, "ground_state": {"method": "r²SCAN", "program": "dft", "energy_above_hull_meV_per_atom": 57, "magnetic_order": "antiferromagnetic"}, "notes_on_the_results": {"notes": ["These values may be far off, even in sign, since it is an insulator whose Mo has 2 of one spin's d orbitals, and none of the other's, over 80% full.", "Spin–orbit coupling is added to the collinear state by second variation, and then self-consistently. In r²SCAN the spin moments within atomic spheres are Mo ±1.01 μB. Without spin–orbit coupling, and on a rough k-mesh, the gap is about 0.7 eV. With the coupling, the narrowest in the self-consistent runs is 0.63 eV.", "The spins come out lying in the plane at right angles to c. Along c they cost 1.69 meV per magnetic atom more, so K = −0.62 MJ/m³.", "In meV per magnetic atom, the energy along a less that along c is made of −1.68 from spin–orbit coupling in second variation, −0.01 from making it self-consistent and +0.00 from the dipolar fields between the atoms (without a sample's shape). Half the change in each element's spin–orbit energy is Rb +0.01, Mo −1.84, I +0.27, O −0.04. That splits what two elements cause together equally between them, and would add up to the first part if second order were exact.", "Orbital moments are means over a site's atoms, projected on orthogonalised (Löwdin) atomic orbitals, in second variation, and positive where parallel to the atom's spin.", "The dipolar part is summed over the spin density of the run without spin–orbit coupling. It leaves out each atom's field on itself, taking an atom to be all the points that lie nearest to it.", "In its projected form, r²SCAN sees the spin density only along the direction that is being tested, so a tilt of the spins away from that direction has no exchange field.", "The finest k-mesh has 216 points, with a smearing of 0.05 eV. The directions are compared by their free energies at that smearing. The PAW data and the cutoff, of 594 eV, are the defaults of the DFT code.", "The remaining notes are on the crystal's structure and ground state.", "Without a U, the gap in r²SCAN of a compound with moments on an open d shell can be several times too narrow."]}, "run_times": {"this_property": ["r²SCAN single point (54 atoms, 3×3×3 k-mesh, spin-polarised): 6 s on 60 vCPUs (Intel Xeon).", "NumPy and SciPy, dipolar sum over the spin density: 10 s on 60 vCPUs (Intel Xeon).", "r²SCAN single point with force-theorem magnetic anisotropy, continued from the converged state (54 atoms, 3×3×3 k-mesh, 6×6×6 k-mesh for the non-self-consistent bands, spin-polarised): 74 s on 60 vCPUs (Intel Xeon).", "r²SCAN+SOC single point, 2 runs (54 atoms, 6×6×6 k-mesh, non-collinear): 2.1 to 7.8 min each on 60 vCPUs (Intel Xeon).", "Together these used 11 vCPU-hours."]}}